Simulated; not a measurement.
{"formula": "Ba2GdInTe5", "space_group": "Cmc2_1", "property": "relaxed structure and ground state", "method": {"name": "BEEF-vdW", "program": "VASP 6.6.1", "in_general": "The crystal is relaxed with density functional theory in VASP, a plane-wave PAW code, using BEEF-vdW, a nonlocal van der Waals functional that was trained on molecules, solids and surfaces, with spin. DFT starts from a learned potential's guess (PET-MAD or PET-OMat) where that lies near the starting structure, and from the starting structure too where the guess goes far. A few collinear magnetic orders are tried wherever a moment survives, and the relaxation keeps the starting symmetry unless such an order lowers it. All this is at 0 K, for perfectly ordered crystals, without zero-point energy, spin–orbit coupling or a Hubbard U. VASP gives the energies, forces and stresses, and our own optimiser moves the atoms and the cell, with the stress corrected for the finite cutoff.", "caveats": ["Spin–orbit coupling, which is left out, may narrow this gap. In our tests on 257 tellurides, pooled over methods from PBE and r²SCAN to hybrids and G₀W₀, it took 0.2 eV off the gap in the median, and up to 0.6."]}, "caution": "Some of these results are doubtful; see the notes after them.", "structure": {"cell": {"a": 4.634, "b": 20.729, "c": 14.448}, "sites": [["Ba", "4a", 0, 0.1199, 0], ["Ba", "4a", 0, 0.1291, 0.3639], ["Gd", "4a", 0, 0.2082, 0.6625], ["In", "4a", 0, 0.443, 0.2479], ["Te", "4a", 0, 0.0491, 0.6302], ["Te", "4a", 0, 0.2927, 0.0179], ["Te", "4a", 0, 0.31, 0.3165], ["Te", "4a", 0, 0.3553, 0.6794], ["Te", "4a", 0, 0.4964, 0.9196]], "relaxed_in": "BEEF-vdW", "starting_structure": "a measured one from the Crystallography Open Database", "before_relaxation": {"space_group": "Cmc2_1", "cell": {"a": 4.501, "b": 20.064, "c": 14.078}, "sites": [["Ba", "4a", 0, 0.1191, 0], ["Ba", "4a", 0, 0.1308, 0.3674], ["Gd", "4a", 0, 0.2091, 0.6648], ["In", "4a", 0, 0.4442, 0.2483], ["Te", "4a", 0, 0.0499, 0.631], ["Te", "4a", 0, 0.292, 0.0218], ["Te", "4a", 0, 0.3097, 0.3166], ["Te", "4a", 0, 0.3562, 0.6818], ["Te", "4a", 0, 0.4959, 0.9207]]}}, "values": {"volume_Å3_per_atom": 38.55, "density_g_per_cm3": 5.67, "formation_energy_eV_per_atom": -1.354, "band_gap_eV": 0.7, "least_direct_gap_eV": 0.7, "magnetic_order": "antiferromagnetic", "net_spin_moment_μB_per_formula_unit": 0.0, "largest_atomic_spin_moment_μB": 6.9}, "measured": ["The calculation began from the structure of COD 4330903 (Yin et al., Inorganic Chemistry, 2012, doi:10.1021/ic301655e)."], "notes_on_the_results": {"notes": ["Relaxed Ba₂GdInTe₅: space group Cmc2_1, 18 atoms in the primitive cell, 38.55 Å³ per atom, 5.67 g/cm³", "Neighbours: Ba1 and Ba2 have 8 Te at 3.51 to 4.19 Å [more Te from 5.00 Å]. Gd has 6 Te at 3.06 to 3.33 Å [GdTe₆ octahedron, angles 84 to 96°]. In has 4 Te (1 at 2.78, 2 at 2.88 and 1 at 2.93 Å) [InTe₄, with angles of 97, 105, 107 and 120°]. Te1 has 2 In at 2.88 Å (107° apart), 1 Gd at 3.33 Å and 2 Ba at 3.98 and 4.19 Å. Te2 has 2 Gd at 3.12 Å (96° apart) and 3 Ba (1 at 3.59 and 2 at 3.60 Å). Te3 has 1 In at 2.93 Å, 2 Gd at 3.23 Å and 3 Ba at 3.81 Å. Te4 has 1 Gd at 3.06 Å and 4 Ba (2 at 3.51 and 2 at 3.55 Å). Te5 has 1 In at 2.78 Å and 4 Ba (2 at 3.57 and 2 at 3.64 Å).", "Formation energy: −1.354 eV per atom, from bcc Ba (space group Im-3m), hcp Gd (space group P6_3/mmc, antiferromagnetic in BEEF-vdW, unlike the real metal), tetragonal In (space group I4/mmm) and trigonal Te (space group P3_121).", "Magnetism: undecided, since the lowest states are too close to rank with confidence. One has a net moment of 7.0 μB per formula unit, and the results here are for another, which is antiferromagnetic, with no net moment. Spins are parallel out to 4.63 Å, and opposed in all of the Gd–Gd pairs at 7.78 Å and in none at 9.27 Å. The spins form alternating (001) layers, 7.2 Å apart. The moments within atomic spheres, whose radii are about 0.4 of each atom's shortest bond and so grow with it, are Gd ±6.90 μB.", "No state is clearly lower than this one, of those found from seven collinear starts. On the structure relaxed from parallel spins, rougher runs with fewer k-points give the states these energies in meV per Gd, by the share of Gd–Gd pairs that are opposed: all at 4.64 Å, half at 7.78 Å and half at 10.61 Å, −2.9; none at 4.64 Å, all at 7.78 Å and all at 10.61 Å, −0.7; none at 4.64 Å, none at 7.78 Å and all at 10.61 Å, −0.6; none at 4.64 Å, half at 7.78 Å and all at 10.61 Å, −0.5; this order (none at 4.64 Å, all at 7.78 Å and none at 10.61 Å), −0.3; parallel, 0. With each relaxed and with the full k-points, this state lies 0.3 meV per Gd below parallel spins. The gap depends on the order: in BEEF-vdW and on the same k-points, the other state, with a net moment of 7.0 μB per formula unit, has a gap that is 0.06 eV narrower. The list leaves out further states, from −0.3 up.", "Band gap (BEEF-vdW): 0.70 eV, direct, at Γ. Spin–orbit coupling, which is left out, may narrow this gap. In our tests on 257 tellurides, pooled over methods from PBE and r²SCAN to hybrids and G₀W₀, it took 0.2 eV off the gap in the median, and up to 0.6."]}, "run_times": {"this_calculation": ["The learned potential PET-OMat, first guess at the structure, which DFT may not use (18 atoms): 18 s on 4 vCPUs (AMD EPYC).", "VASP, BEEF-vdW single point, 11 runs (spin-polarised): from 3.2 min (18 atoms, 20 k-points, light settings) to 25 min (36 atoms, 12 k-points, light settings) on 32 vCPUs, summing to 2.0 h.", "The learned potential PET-OMat, finite-difference Hessian to precondition DFT's relaxation, 5 runs: from 12 s (18 atoms) to 20 s (36 atoms) on 4 vCPUs (AMD EPYC), summing to 79 s.", "VASP, BEEF-vdW relaxation, 5 runs (spin-polarised): from 25 min (18 atoms, 20 k-points, 5 steps) to 4.1 h (36 atoms, 24 k-points, 3 steps) on 32 vCPUs, summing to 7.0 h.", "VASP, BEEF-vdW single point with band energies (18 atoms, 48 k-points, bands at 82 k-points, spin-polarised): 43 min on 32 vCPUs (AMD EPYC).", "Together these used 311 vCPU-hours."]}}